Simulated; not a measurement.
{"formula": "Li2CoSnO4", "space_group": "C2", "property": "Mössbauer parameters", "of": {"nucleus": "119Sn"}, "method": {"name": "r²SCAN", "program": "dft", "known_error": "In our tests its isomer shifts missed 27 measured ones by 0.12 mm/s on average, and its splittings were typically a quarter off, and too large for tin(II)."}, "notes": ["The parameters are for atoms at rest. Velocities are for the γ ray of 23.87 keV. They are calculated without the U, on the structure and in the magnetic order that r²SCAN+U gave. The splitting has the sign of eQVzz, for the excited level's tabulated quadrupole moment Q of −132 mb (Stone, IAEA, INDC(NDS)-0833, 2021).", "The hyperfine field rests on the calculated magnetic order, leaves out its orbital and dipolar parts, and isn't given as a value. At Sb in Pd₂MnSb it was 15% too large (Phys. Rev. C 13, OSTI 7362589).", "The isomer shift is against CaSnO₃ or SnO₂, from the density at the nucleus by a straight line that is fitted to the measured shifts of 27 sites. How well it ranks similar crystals hasn't been tested.", "Spin–orbit coupling is left out, which can move the gradients at and beside Sn. In our tests it moved some heavy elements' by next to nothing, and Bi's in Bi₂Se₃ by over half.", "The gradients are those of the magnetic state, whose order, uneven filling of the orbitals or slight distortion can give a site a gradient or an asymmetry that the structure's symmetry forbids.", "The remaining notes are on the crystal's structure and ground state.", "In our tests on oxides, the gap in r²SCAN with a U missed measured ones by 0.5 eV on average, and was about as often too wide as too narrow.", "r²SCAN+U can choose the wrong magnetic order, or give one to a crystal that really has none.", "With a U, an order of the d orbitals can distort a crystal far more than it really does."], "caution": "The crystal's structure or ground state is in some doubt; see the notes after the results.", "structure": {"cell": {"a": 5.905, "b": 5.908, "c": 5.34, "beta": 123.4}, "sites": [["Li", "2a", 0, 0, 0], ["Li", "2b", 0, 0.7509, 0.5], ["Co", "2a", 0, 0.5009, 0], ["Sn", "2b", 0, 0.2498, 0.5], ["O", "4c", 0.2288, 0.2533, 0.9549], ["O", "4c", 0.2447, 0.4996, 0.4879]], "relaxed_in": "r²SCAN+U (U = 2.3 eV on Co)", "starting_structure": "a calculated one from the Alexandria database"}, "values": {"sites": {"Sn": {"isomer_shift_mm_per_s": 0.23, "quadrupole_splitting_mm_per_s": 1.06, "Vzz_1e21_V_per_m2": -12.8, "asymmetry": 0.0, "Vzz_axis": "towards a neighbouring O", "contact_hyperfine_field_T": null}}}, "ground_state": {"method": "r²SCAN+U", "program": "dft", "energy_above_hull_meV_per_atom": 13, "magnetic_order": "antiferromagnetic"}, "notes_on_the_results": {"notes": ["At Sn the calculation gives a contact hyperfine field of zero.", "By Löwdin's projections, Sn's valence shell holds 0.83 s and 1.57 p electrons, of which the p orbital along the axis of Vzz holds 0.53 electrons, and the two across it 0.52 each on average. These counts move charge from anions to cations, so they compare only between sites with like neighbours, and to about 0.03 electron. In our tests an imbalance of under 0.2 electron followed the gradient poorly. In a few test crystals an s electron was worth about +3.6 mm/s of shift, and a p electron −0.4.", "The remaining notes are on the crystal's structure and ground state.", "The crystal's structure is within 0.1 Å of space group I-4m2.", "The crystal's relaxation began in space group I-4m2 with 8 atoms in the primitive cell, and didn't keep that symmetry.", "The electrons with a U may settle in several states, and this is the lowest that a search found in this cell."]}, "run_times": {"this_property": ["r²SCAN single point (16 atoms, 60 k-points, spin-polarised): 71 s on 4 vCPUs (Intel Xeon).", "r²SCAN single point, 2 runs (16 atoms, 294 k-points, spin-polarised): 66 to 72 s each on 16 vCPUs (Intel Xeon).", "r²SCAN single point with electric field gradients (16 atoms, 294 k-points, spin-polarised): 80 s on 16 vCPUs (Intel Xeon).", "Together these used 63 vCPU-minutes."]}}